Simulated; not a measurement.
{"formula": "Ag4GaAl", "space_group": "P-1", "property": "relaxed structure and formation energy", "method": {"name": "r²SCAN", "program": "dft", "known_error": "On alloys and other crystals with few anions or none in our tests, it missed measured formation enthalpies by 0.05 eV per atom and volumes by 1.5% on average. Its competing phases and elements may have used any of our builds. Put on one zero, their energies agreed within 0.13 meV per atom in nine of ten, but about one magnetic run in fifty ended in another state."}, "notes": ["A learned potential took the relaxation's first steps, and DFT finished it. No distortion of lower symmetry was looked for, except any that an order of spins or orbitals brings, so the crystal may be unstable against one.", "The hull is built from a list of measured and predicted phases of these elements, in the same method. Most of those were relaxed by a learned potential and then loosely by DFT, which in a few left the potential's cell as it was.", "In our tests the cohesive energies of 22 transition metals missed by 0.4 eV per atom on average, and a compound carries its elements' errors in proportion.", "The states at the Fermi level are averaged over about 0.1 eV.", "A label such as Ag1 counts that element's sites, in the structure's order.", "The formation energy is relative to fcc Ag, α-Ga and fcc Al.", "Our list of phases has no other structure of this formula, so none was compared."], "structure": {"cell": {"a": 5.76, "b": 6.3, "c": 6.461, "alpha": 72.17, "beta": 64.46, "gamma": 76.93}, "sites": [["Ag", "2i", 0.0628, 0.156, 0.0849], ["Ag", "2i", 0.132, 0.5096, 0.2437], ["Ag", "2i", 0.2902, 0.157, 0.5802], ["Ag", "2i", 0.3697, 0.51, 0.7502], ["Ga", "2i", 0.2183, 0.8247, 0.4123], ["Al", "2i", 0.4578, 0.8339, 0.914]], "relaxed_in": "r²SCAN", "before_relaxation": {"source": "a calculated one from the Alexandria database", "space_group": "P-1", "cell": {"a": 5.859, "b": 6.346, "c": 6.476, "alpha": 72.49, "beta": 65.27, "gamma": 76.93}, "sites": [["Ag", "2i", 0.0678, 0.1537, 0.0855], ["Ag", "2i", 0.132, 0.5128, 0.2418], ["Ag", "2i", 0.2901, 0.1569, 0.58], ["Ag", "2i", 0.3713, 0.5085, 0.7512], ["Ga", "2i", 0.2145, 0.8209, 0.4191], ["Al", "2i", 0.4601, 0.8328, 0.9124]]}}, "values": {"formation_energy_eV_per_atom": -0.004, "energy_above_hull_meV_per_atom": 48, "cohesive_energy_eV_per_atom": 2.99, "band_gap_eV": 0.0, "states_at_fermi_level_per_eV_per_atom": 0.25, "unenhanced_sommerfeld_coefficient_mJ_per_K2_per_mol_of_atoms": 0.59, "density_g_per_cm3": 8.76, "volume_Å3_per_atom": 16.68, "magnetic_order": "none", "dimensions_of_bonding": 3, "is_polar": false, "nearest_neighbours_Å": {"Ag–Al": 2.76, "Ag–Ga": 2.76, "Ag–Ag": 2.79}, "neighbours": {"Ag1": "3 Al (1 at 2.76, 1 at 2.78 and 1 at 2.98 Å), 2 Ga at 2.78 and 2.97 Å and 7 Ag at 2.85 to 2.94 Å [cuboctahedron]", "Ag2": "2 Ga at 2.76 and 2.94 Å, 2 Al at 2.80 and 2.87 Å and 8 Ag at 2.86 to 2.96 Å [cuboctahedron]", "Ag3": "7 Ag at 2.79 to 2.96 Å, 3 Ga (1 at 2.81 and 2 at 2.88 Å) and 2 Al at 2.82 and 2.87 Å [cuboctahedron]", "Ag4": "2 Ga at 2.77 and 2.85 Å, 2 Al at 2.79 and 2.90 Å and 8 Ag at 2.86 to 2.96 Å [cuboctahedron]", "Ga": "9 Ag at 2.76 to 2.97 Å, 2 Al at 2.86 and 2.89 Å and 1 Ga at 3.01 Å [cuboctahedron]", "Al": "9 Ag at 2.76 to 2.98 Å, 2 Ga at 2.86 and 2.89 Å and 1 Al at 2.86 Å [cuboctahedron]"}, "lowest_mixture_of_other_formulas": [{"formula": "Ag4Al", "space_group": "P2_13", "share_of_atoms": 0.833, "formation_energy_eV_per_atom": -0.062, "structure_is_by_analogy": true}, {"formula": "Ga", "share_of_atoms": 0.167}], "energy_above_that_mixture_meV_per_atom": 48}, "notes_on_the_results": {"notes": ["No lower state came from starting with parallel spins."]}, "run_times": {"relaxation_and_ground_state": ["The learned potential PET-MAD, first guess at the structure, which DFT may not use (12 atoms): 22 s on 4 vCPUs (Intel Xeon).", "r²SCAN single point (12 atoms, 48 k-points, spin-polarised): 31 s on 4 vCPUs (Intel Xeon).", "r²SCAN single point, 4 runs (12 atoms): from 8 s (180 k-points, spin-polarised, light settings) to 20 s (504 k-points) on 16 vCPUs, summing to 52 s.", "r²SCAN relaxation, 2 runs (12 atoms): 23 s (210 k-points, 7 steps) and 33 s (504 k-points, 6 steps) on 16 vCPUs (AMD EPYC).", "r²SCAN single point with band energies (12 atoms, 240 k-points, bands at 574 k-points): 26 s on 16 vCPUs (AMD EPYC).", "Together these used 39 vCPU-minutes."]}}